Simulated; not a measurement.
{"formula": "BNH2Br2", "space_group": "Cmc2_1", "property": "electric field gradients and quadrupole couplings", "method": {"name": "r²SCAN+rVV10", "program": "dft", "known_error": "In our tests on 74 crystals, 83 quadrupole couplings of various elements lay typically 10% from the measured ones, and within 25% four times in five, though small ones can be far off."}, "notes": ["The gradients are for atoms at rest. Vzz is the tensor's principal value of largest size. A coupling is the size of eQVzz/h, for the isotope's tabulated quadrupole moment Q (Stone, IAEA, INDC(NDS)-0833, 2021).", "Our tests had no ²H, and no ¹⁴N in a molecule. Where water or a CH₃, NH₃ or NH₄ group turns, a measured coupling is an average, and can be far smaller.", "The remaining notes are on the crystal's structure and ground state.", "The gap in r²SCAN+rVV10 is typically 20 to 30% too narrow, by our tests."], "caution": "Some of these results are doubtful; see the notes after them.", "values": {"sites": {"B": {"Vzz_1e21_V_per_m2": -0.51, "asymmetry": 0.78, "isotope": "11B", "quadrupole_coupling_size_MHz": 0.503, "highest_NQR_line_MHz": 0.276}, "N": {"Vzz_1e21_V_per_m2": 1.1, "asymmetry": 0.93, "isotope": "14N", "quadrupole_coupling_size_MHz": 0.542, "highest_NQR_line_MHz": 0.533}, "H": {"Vzz_1e21_V_per_m2": 3.04, "asymmetry": 0.01, "isotope": "2H", "quadrupole_coupling_size_MHz": 0.21, "highest_NQR_line_MHz": 0.158}, "Br": {"Vzz_1e21_V_per_m2": 45.8, "asymmetry": 0.09, "Vzz_axis": "towards a neighbouring B", "isotope": "79Br", "quadrupole_coupling_size_MHz": 342, "highest_NQR_line_MHz": 171}}}, "structure": {"cell": {"a": 12.804, "b": 6.608, "c": 4.668}, "sites": [["B", "4a", 0, 0.1144, 0], ["N", "4a", 0, 0.093, 0.3394], ["H", "8b", 0.0632, 0.1731, 0.4145], ["Br", "8b", 0.132, 0.2642, 0.8915]], "relaxed_in": "r²SCAN+rVV10", "starting_structure": "a calculated one from the Alexandria database"}, "ground_state": {"method": "r²SCAN+rVV10", "program": "dft", "energy_above_hull_meV_per_atom": 44, "magnetic_order": "none"}, "notes_on_the_results": {"notes": ["Among the atoms of Br, Vzz lies along 4 different directions.", "By Löwdin's projections, Br's p orbital along the axis of Vzz holds 1.43 electrons, and the two across it 1.91 each on average. These counts move charge from anions to cations, so they compare only between sites with like neighbours, and to about 0.03 electron. In our tests such counts followed large changes of a gradient, but not always those of about 10%.", "Where the asymmetry is near 1, Vzz's sign and axis say little."]}, "run_times": {"this_property": ["r²SCAN+rVV10 single point with electric field gradients (12 atoms, 192 k-points): 21 s on 4 vCPUs (Intel Xeon).", "r²SCAN+rVV10 single point (12 atoms, 192 k-points): 29 s on 4 vCPUs (Intel Xeon).", "Together these used 3.3 vCPU-minutes."]}}